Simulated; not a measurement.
{"material": "amorphous Zn₀.₉Ti₀.₁O₁.₁ on monolayer MoS₂", "family": "amorphous insulators on monolayer channels", "design": {"channel": "MoS2", "host": "Zn", "guest": "Ti", "share": 0.1, "nitrogen": 0}, "what": "one periodic stack of amorphous Zn₀.₉Ti₀.₁O₁.₁ and monolayer MoS₂, with two interfaces", "formula": "Mo12Ti7Zn63H8O81S24", "method": "A stack is periodic, with one perfect trigonal prismatic sheet of 12 formula units between the two faces of a film of the insulator. The film was melted and quenched alone by the learned potential PET-MAD, with every mass set to 25 u, and four hydrogens on each face, which extra anions balance (two H₂O in an oxide). Restraints kept it within 21 Å, the anions apart, and each hydrogen on an anion near its face. That potential, with D3's dispersion, laid the sheet on the film and set the stack's height. Then r²SCAN+rVV10 relaxed its atoms for up to about eight steps at Γ, and r²SCAN at one other k-point lined up the sheet and the film's middle by the potentials at their atoms. The insulator's edges are medians over 6 cells of the glass alone, which PET-MAD quenched and r²SCAN relaxed. They are from PBE0 with 1/ε∞ of exact exchange, in one snapshot of PET-MAD's zero-point and 300 K vibrations. The sheet is cut from the 2H crystal, as r²SCAN+rVV10 relaxes that. Its edges are the free sheet's in HSE06, each moved as spin–orbit coupling moves r²SCAN's. The code is our DFT code, but for the crystal, the spin–orbit shifts and the glass's ε∞, which are VASP's.", "check_against_measurements": {"summary": "This method failed its check, against 20 barriers for holes by photoemission on MoS₂ and WS₂ of one or more layers. A change of insulator was 1.31 eV off (root mean square), where 0.5 was allowed and predicting no change gives 1.28. The values were 1.0 eV off, and the worst, one each of TiO₂ and ZnO, 2.5 eV. Three changes of channel on silica were 0.95 eV off, against 0.57. Six conduction edges by internal photoemission were from 0.4 eV too low to 1.4 eV too high. These figures are from before hydrogen was tethered to the anions in the melt. The channel's gap, which the barrier for electrons subtracts, is unchecked, as are the density, the permittivity and the bonds.", "properties": {}}, "caveats": ["The barriers rest on the dipoles of the film's faces, which the potential and the assumed amount of hydrogen set, and the standard errors leave that out. The potential feels no long-range field, and nothing keeps a film unpolarised. So a stack's barriers are for the film's middle, between faces whose own can differ by 2 eV. An insulator that is grown on a sheet may meet it quite differently, and its screening of the sheet's gap isn't included.", "A stack has a gap if r²SCAN gives it over 0.3 eV at its one k-point. The others are averaged in, and the mean is unsound if they are the majority.", "By our own rule, a cell is partly crystallised if its cations' strongest Bragg peak is over half a perfect crystal's. Glassy ones have 0.15 to 0.4 of it, and some lie between.", "The hybrid's gaps of these glasses can miss those of real films by about 2 eV either way. Silica's is 9.9 eV against a measured 8.9 (Afanas'ev and Stesmans, 2000).", "The quick quench leaves defects in some films, such as molecules of water, or silicon with under four anions."], "against_photoemission": "This very pair wasn't compared. In the check's ZnO on multilayer MoS₂, the barrier for holes is 2.50 eV below one group's measured value. This design may miss by another amount.", "this_stack": {"electron_barrier_ev": 0.414, "hole_barrier_ev": 0.884, "r2scan_gap_at_one_k_point_ev": 1.629}, "mean_of_all_stacks": {"electron_barrier_ev": 0.715, "hole_barrier_ev": 0.578, "percent_with_a_gap": 100.0}, "partly_crystallised": false, "strongest_bragg_peak_of_the_cations": 0.218, "closest_pair_across_without_hydrogen": {"atoms": "S–O", "angstrom": 2.85}, "hydrogens_on_no_anion": 0, "oxygens_with_two_or_more_hydrogens": 0, "quench_ps": 15.9, "structure_from_learned_potential": {"lattice_angstrom": [[11.0, 0.0, 0.0], [-5.5, 9.526, 0.0], [0.0, 0.0, 25.764]], "sites_fractional": [["Mo", 0.1534, 0.6609, 0.0519], ["S", 0.8211, 0.3296, 0.9931], ["S", 0.8203, 0.3282, 0.1132], ["Mo", 0.322, 0.9947, 0.0515], ["S", 0.9857, 0.6598, 0.9919], ["S", 0.9876, 0.6629, 0.1129], ["Mo", 0.1537, 0.1611, 0.0523], ["S", 0.8194, 0.8267, 0.9912], ["S", 0.8182, 0.8264, 0.1119], ["Mo", 0.3188, 0.4947, 0.0524], ["S", 0.9885, 0.1619, 0.9922], ["S", 0.9856, 0.1613, 0.1117], ["Mo", 0.4851, 0.8271, 0.0513], ["S", 0.1527, 0.4938, 0.9918], ["S", 0.1534, 0.496, 0.1131], ["Mo", 0.4866, 0.3271, 0.0527], ["S", 0.1536, 0.9947, 0.9916], ["S", 0.1543, 0.9936, 0.1114], ["Mo", 0.6518, 0.6606, 0.0517], ["S", 0.3203, 0.3279, 0.9921], ["S", 0.319, 0.3271, 0.1125], ["Mo", 0.8199, 0.9934, 0.0517], ["S", 0.4843, 0.6599, 0.9915], ["S", 0.4863, 0.6629, 0.1121], ["Mo", 0.6531, 0.1615, 0.0521], ["S", 0.3191, 0.8272, 0.991], ["S", 0.321, 0.8284, 0.1118], ["Mo", 0.8201, 0.4951, 0.0534], ["S", 0.488, 0.1631, 0.9914], ["S", 0.4873, 0.161, 0.1126], ["Mo", 0.9856, 0.8264, 0.0519], ["S", 0.6527, 0.4932, 0.9931], ["S", 0.6524, 0.4953, 0.1133], ["Mo", 0.9878, 0.3294, 0.0526], ["S", 0.6537, 0.995, 0.9914], ["S", 0.6526, 0.9929, 0.1116], ["O", 0.4777, 0.6807, 0.5097], ["Zn", 0.3899, 0.5493, 0.562], ["Zn", 0.191, 0.8325, 0.5407], ["O", 0.4325, 0.4852, 0.2232], ["Zn", 0.8651, 0.8591, 0.2538], ["Zn", 0.7632, 0.341, 0.2488], ["O", 0.3653, 0.4086, 0.4247], ["O", 0.2232, 0.455, 0.6058], ["O", 0.9942, 0.4357, 0.543], ["O", 0.1858, 0.7464, 0.6106], ["O", 0.7039, 0.5802, 0.5181], ["O", 0.7724, 0.4543, 0.8859], ["Zn", 0.9232, 0.4087, 0.8688], ["Zn", 0.6062, 0.9995, 0.2665], ["Zn", 0.2203, 0.7054, 0.8473], ["Zn", 0.7228, 0.586, 0.8433], ["O", 0.8782, 0.0296, 0.2952], ["O", 0.5908, 0.7196, 0.8032], ["Zn", 0.4468, 0.6843, 0.7491], ["Zn", 0.3109, 0.1636, 0.5928], ["O", 0.8194, 0.3483, 0.8009], ["O", 0.3606, 0.0259, 0.5588], ["Zn", 0.7431, 0.0347, 0.5811], ["O", 0.7665, 0.1276, 0.512], ["O", 0.1973, 0.8581, 0.8186], ["Zn", 0.3079, 0.7286, 0.2789], ["O", 0.6116, 0.0661, 0.3358], ["Zn", 0.5573, 0.9633, 0.818], ["Zn", 0.9844, 0.6823, 0.2619], ["O", 0.3871, 0.0204, 0.6704], ["Zn", 0.0684, 0.281, 0.4153], ["O", 0.9651, 0.943, 0.7544], ["O", 0.7291, 0.3183, 0.412], ["Zn", 0.1732, 0.4423, 0.8142], ["O", 0.8689, 0.3246, 0.3129], ["O", 0.2318, 0.1994, 0.2727], ["O", 0.437, 0.7902, 0.8725], ["Ti", 0.6548, 0.7596, 0.6395], ["O", 0.6781, 0.181, 0.6043], ["O", 0.0464, 0.8826, 0.2881], ["Zn", 0.6986, 0.1311, 0.441], ["Zn", 0.2961, 0.3004, 0.4881], ["O", 0.3939, 0.4909, 0.7251], ["O", 0.981, 0.9612, 0.8633], ["O", 0.1139, 0.8031, 0.7094], ["Zn", 0.9265, 0.7627, 0.4747], ["Zn", 0.4081, 0.7799, 0.4673], ["Zn", 0.4875, 0.0072, 0.6062], ["Zn", 0.1137, 0.1442, 0.7488], ["Ti", 0.7155, 0.4596, 0.4592], ["Zn", 0.6222, 0.2526, 0.3475], ["Zn", 0.414, 0.387, 0.7853], ["O", 0.2567, 0.629, 0.778], ["Zn", 0.587, 0.7256, 0.2988], ["O", 0.1392, 0.004, 0.6248], ["Zn", 0.3438, 0.2482, 0.3873], ["Zn", 0.2565, 0.7925, 0.7504], ["O", 0.3945, 0.2924, 0.6523], ["O", 0.0733, 0.4591, 0.4125], ["O", 0.4656, 0.8868, 0.7503], ["O", 0.9678, 0.9883, 0.2003], ["O", 0.9971, 0.8043, 0.5456], ["O", 0.2103, 0.5307, 0.2997], ["O", 0.7321, 0.675, 0.2745], ["Zn", 0.0954, 0.5435, 0.609], ["O", 0.9317, 0.6162, 0.3388], ["O", 0.2645, 0.7981, 0.3486], ["Ti", 0.4975, 0.6429, 0.862], ["Zn", 0.0156, 0.8482, 0.8112], ["Zn", 0.9158, 0.768, 0.7139], ["Ti", 0.2056, 0.8936, 0.6516], ["O", 0.7853, 0.1592, 0.6977], ["O", 0.9174, 0.511, 0.2262], ["Zn", 0.067, 0.5496, 0.4796], ["O", 0.5012, 0.8075, 0.2621], ["O", 0.3059, 0.1366, 0.4617], ["O", 0.8194, 0.7339, 0.6491], ["O", 0.221, 0.7366, 0.486], ["O", 0.8323, 0.8833, 0.4747], ["O", 0.4974, 0.9888, 0.4461], ["Zn", 0.8462, 0.646, 0.5841], ["O", 0.1846, 0.7572, 0.2326], ["O", 0.6527, 0.3275, 0.7051], ["O", 0.3293, 0.0381, 0.2219], ["Ti", 0.4962, 0.5732, 0.3921], ["O", 0.7372, 0.1513, 0.223], ["O", 0.0459, 0.2453, 0.795], ["Zn", 0.7613, 0.4614, 0.7598], ["Zn", 0.6706, 0.7438, 0.5136], ["O", 0.4673, 0.5184, 0.3259], ["O", 0.9034, 0.5735, 0.459], ["O", 0.1329, 0.1631, 0.383], ["Zn", 0.2308, 0.6016, 0.3714], ["Zn", 0.427, 0.9662, 0.3739], ["O", 0.6534, 0.8098, 0.7069], ["O", 0.5065, 0.5899, 0.6261], ["Zn", 0.9315, 0.106, 0.8504], ["O", 0.9519, 0.1318, 0.5953], ["Zn", 0.0707, 0.0748, 0.3163], ["O", 0.7583, 0.8549, 0.5778], ["Zn", 0.0953, 0.8068, 0.3526], ["Zn", 0.4457, 0.204, 0.7065], ["O", 0.5928, 0.4137, 0.8042], ["O", 0.6203, 0.3007, 0.5061], ["Zn", 0.7876, 0.3057, 0.5422], ["O", 0.3842, 0.3465, 0.5537], ["Ti", 0.3206, 0.4054, 0.6641], ["Zn", 0.15, 0.0304, 0.2207], ["O", 0.9941, 0.8551, 0.4047], ["O", 0.3122, 0.1781, 0.7654], ["O", 0.647, 0.5231, 0.4089], ["Zn", 0.8537, 0.2117, 0.769], ["Zn", 0.8216, 0.1407, 0.3362], ["Zn", 0.2535, 0.3899, 0.2613], ["O", 0.7539, 0.0255, 0.8065], ["O", 0.1466, 0.2669, 0.6881], ["Zn", 0.7857, 0.657, 0.3516], ["O", 0.6816, 0.755, 0.3686], ["O", 0.7515, 0.4483, 0.6027], ["O", 0.6315, 0.6343, 0.8952], ["O", 0.5033, 0.0928, 0.8449], ["Zn", 0.6136, 0.9759, 0.6991], ["O", 0.1162, 0.5236, 0.872], ["Zn", 0.9046, 0.0779, 0.4911], ["Zn", 0.9463, 0.1421, 0.2254], ["Zn", 0.0316, 0.4447, 0.2611], ["Zn", 0.0716, 0.309, 0.5578], ["O", 0.5934, 0.3226, 0.2788], ["O", 0.4149, 0.682, 0.4023], ["O", 0.0941, 0.2386, 0.4905], ["O", 0.5788, 0.9025, 0.6257], ["O", 0.8577, 0.6618, 0.7832], ["O", 0.8856, 0.2212, 0.8939], ["Zn", 0.5809, 0.4108, 0.5638], ["O", 0.3581, 0.4703, 0.8415], ["Zn", 0.6365, 0.2827, 0.8403], ["Zn", 0.8232, 0.9181, 0.4004], ["O", 0.0805, 0.329, 0.2219], ["Zn", 0.9619, 0.9454, 0.5913], ["O", 0.41, 0.1402, 0.3545], ["Zn", 0.336, 0.0555, 0.8122], ["Zn", 0.1366, 0.0207, 0.4312], ["Zn", 0.392, 0.1686, 0.2798], ["Zn", 0.5755, 0.4838, 0.2647], ["O", 0.9537, 0.4097, 0.6564], ["Zn", 0.9683, 0.2284, 0.6625], ["Zn", 0.9134, 0.4499, 0.3731], ["Zn", 0.4505, 0.1053, 0.491], ["Zn", 0.7657, 0.8753, 0.7715], ["Ti", 0.7619, 0.3218, 0.653], ["O", 0.8573, 0.1118, 0.4092], ["H", 0.171, 0.7061, 0.2007], ["H", 0.296, 0.9375, 0.2263], ["H", 0.4212, 0.4522, 0.188], ["H", 0.7072, 0.1327, 0.1872], ["H", 0.9837, 0.9404, 0.8994], ["H", 0.7493, 0.4596, 0.9217], ["H", 0.795, 0.164, 0.9095], ["H", 0.4427, 0.832, 0.9061]]}, "structure_after_r2scan": {"lattice_angstrom": [[11.0, 0.0, 0.0], [-5.5, 9.526, 0.0], [0.0, 0.0, 25.764]], "sites_fractional": [["Mo", 0.1429, 0.6574, 0.0523], ["S", 0.8114, 0.3267, 0.9929], ["S", 0.81, 0.325, 0.1135], ["Mo", 0.3112, 0.9922, 0.0517], ["S", 0.9758, 0.6571, 0.9919], ["S", 0.9773, 0.6593, 0.1135], ["Mo", 0.1426, 0.1572, 0.0528], ["S", 0.8102, 0.8244, 0.9912], ["S", 0.8089, 0.824, 0.1127], ["Mo", 0.3088, 0.4914, 0.0527], ["S", 0.9787, 0.1587, 0.992], ["S", 0.9753, 0.1574, 0.1128], ["Mo", 0.4758, 0.824, 0.0513], ["S", 0.1427, 0.4905, 0.9918], ["S", 0.1432, 0.4921, 0.1139], ["Mo", 0.4766, 0.3242, 0.0528], ["S", 0.1429, 0.9915, 0.9916], ["S", 0.1443, 0.9902, 0.1124], ["Mo", 0.6426, 0.6584, 0.0519], ["S", 0.3095, 0.3243, 0.9921], ["S", 0.3086, 0.3237, 0.1129], ["Mo", 0.8108, 0.9911, 0.0519], ["S", 0.4745, 0.6562, 0.9913], ["S", 0.4763, 0.6593, 0.1127], ["Mo", 0.6434, 0.1587, 0.0521], ["S", 0.3084, 0.8241, 0.991], ["S", 0.3112, 0.8255, 0.1122], ["Mo", 0.81, 0.4921, 0.0535], ["S", 0.4777, 0.1598, 0.9912], ["S", 0.4773, 0.1579, 0.113], ["Mo", 0.9761, 0.8243, 0.0523], ["S", 0.6427, 0.4907, 0.9929], ["S", 0.6428, 0.4925, 0.1137], ["Mo", 0.9775, 0.3252, 0.0529], ["S", 0.6441, 0.9922, 0.991], ["S", 0.6426, 0.9898, 0.1118], ["O", 0.4793, 0.6802, 0.5091], ["Zn", 0.3942, 0.55, 0.5621], ["Zn", 0.1947, 0.8341, 0.5407], ["O", 0.4338, 0.4729, 0.2211], ["Zn", 0.8656, 0.8561, 0.2538], ["Zn", 0.7652, 0.3378, 0.2496], ["O", 0.3697, 0.4083, 0.4246], ["O", 0.2263, 0.4563, 0.6056], ["O", 0.9976, 0.4368, 0.543], ["O", 0.1896, 0.7488, 0.6112], ["O", 0.7056, 0.5801, 0.5172], ["O", 0.7728, 0.4575, 0.8858], ["Zn", 0.9238, 0.4116, 0.8684], ["Zn", 0.611, 0.9981, 0.2669], ["Zn", 0.2227, 0.709, 0.8475], ["Zn", 0.7239, 0.5895, 0.8432], ["O", 0.8796, 0.0276, 0.2954], ["O", 0.5921, 0.7237, 0.8035], ["Zn", 0.4493, 0.6887, 0.7487], ["Zn", 0.3136, 0.1662, 0.5927], ["O", 0.8219, 0.3535, 0.8006], ["O", 0.3638, 0.0279, 0.5588], ["Zn", 0.7463, 0.0374, 0.5813], ["O", 0.7715, 0.1285, 0.512], ["O", 0.1994, 0.8622, 0.8192], ["Zn", 0.3118, 0.7279, 0.2783], ["O", 0.6142, 0.065, 0.3356], ["Zn", 0.5591, 0.9659, 0.8179], ["Zn", 0.986, 0.6776, 0.2623], ["O", 0.3906, 0.024, 0.6702], ["Zn", 0.0715, 0.2809, 0.4162], ["O", 0.968, 0.9486, 0.7545], ["O", 0.7324, 0.318, 0.4118], ["Zn", 0.1746, 0.4459, 0.8148], ["O", 0.8748, 0.3241, 0.312], ["O", 0.233, 0.1961, 0.2733], ["O", 0.4378, 0.7939, 0.8727], ["Ti", 0.6563, 0.7643, 0.6392], ["O", 0.6821, 0.1846, 0.6041], ["O", 0.0482, 0.8811, 0.2873], ["Zn", 0.7032, 0.131, 0.4411], ["Zn", 0.3012, 0.3011, 0.4882], ["O", 0.3965, 0.4955, 0.7251], ["O", 0.9753, 0.9599, 0.8635], ["O", 0.1166, 0.8092, 0.7099], ["Zn", 0.9309, 0.7631, 0.4744], ["Zn", 0.4104, 0.7799, 0.4669], ["Zn", 0.4911, 0.0113, 0.6063], ["Zn", 0.1169, 0.1492, 0.7494], ["Ti", 0.7181, 0.4601, 0.4593], ["Zn", 0.6221, 0.2503, 0.3484], ["Zn", 0.4155, 0.3908, 0.785], ["O", 0.2583, 0.6321, 0.7784], ["Zn", 0.5913, 0.727, 0.2998], ["O", 0.1434, 0.0069, 0.6242], ["Zn", 0.3462, 0.2469, 0.3872], ["Zn", 0.2574, 0.7952, 0.7506], ["O", 0.396, 0.2945, 0.6529], ["O", 0.0762, 0.4586, 0.4122], ["O", 0.4666, 0.8894, 0.7502], ["O", 0.9674, 0.9854, 0.1999], ["O", 1.0, 0.8053, 0.5456], ["O", 0.2139, 0.529, 0.2988], ["O", 0.7335, 0.6724, 0.2748], ["Zn", 0.0998, 0.5462, 0.6089], ["O", 0.9356, 0.6159, 0.3384], ["O", 0.2678, 0.7962, 0.3478], ["Ti", 0.4986, 0.6467, 0.8622], ["Zn", 0.0189, 0.8533, 0.8107], ["Zn", 0.9181, 0.7746, 0.7133], ["Ti", 0.209, 0.8967, 0.6516], ["O", 0.7881, 0.1629, 0.6977], ["O", 0.9184, 0.5073, 0.2251], ["Zn", 0.0697, 0.5496, 0.4792], ["O", 0.5053, 0.8059, 0.2612], ["O", 0.3098, 0.1368, 0.4618], ["O", 0.8283, 0.746, 0.6476], ["O", 0.2231, 0.7375, 0.4856], ["O", 0.8366, 0.8833, 0.4743], ["O", 0.5016, 0.9886, 0.4462], ["Zn", 0.8494, 0.6477, 0.5837], ["O", 0.1853, 0.7531, 0.2321], ["O", 0.6554, 0.3302, 0.7052], ["O", 0.3304, 0.036, 0.2211], ["Ti", 0.4995, 0.5727, 0.392], ["O", 0.7416, 0.1485, 0.2227], ["O", 0.0478, 0.2489, 0.7961], ["Zn", 0.7634, 0.467, 0.7592], ["Zn", 0.673, 0.7453, 0.5127], ["O", 0.4701, 0.519, 0.3254], ["O", 0.9059, 0.5732, 0.4591], ["O", 0.1355, 0.1625, 0.3836], ["Zn", 0.2338, 0.5993, 0.3706], ["Zn", 0.4299, 0.9635, 0.3741], ["O", 0.6567, 0.8131, 0.7072], ["O", 0.5091, 0.5934, 0.6267], ["Zn", 0.9315, 0.1093, 0.8509], ["O", 0.9547, 0.1315, 0.5959], ["Zn", 0.072, 0.0738, 0.3172], ["O", 0.7571, 0.8559, 0.5769], ["Zn", 0.0998, 0.8073, 0.3521], ["Zn", 0.4486, 0.2071, 0.7069], ["O", 0.5948, 0.418, 0.8038], ["O", 0.6248, 0.3014, 0.5061], ["Zn", 0.792, 0.3067, 0.5415], ["O", 0.389, 0.3487, 0.554], ["Ti", 0.3225, 0.4078, 0.6642], ["Zn", 0.1493, 0.026, 0.2225], ["O", 0.9988, 0.855, 0.4042], ["O", 0.315, 0.1813, 0.7659], ["O", 0.6512, 0.5231, 0.4077], ["Zn", 0.8556, 0.2159, 0.769], ["Zn", 0.8251, 0.1411, 0.3367], ["Zn", 0.2566, 0.3877, 0.2614], ["O", 0.7555, 0.0292, 0.8064], ["O", 0.1487, 0.2702, 0.6889], ["Zn", 0.7885, 0.6553, 0.3516], ["O", 0.685, 0.7555, 0.3688], ["O", 0.7541, 0.4521, 0.6034], ["O", 0.6342, 0.6399, 0.8953], ["O", 0.5068, 0.0964, 0.8458], ["Zn", 0.6163, 0.9801, 0.6995], ["O", 0.117, 0.5272, 0.8729], ["Zn", 0.909, 0.077, 0.4919], ["Zn", 0.9465, 0.14, 0.226], ["Zn", 0.0356, 0.4436, 0.26], ["Zn", 0.0744, 0.3095, 0.5582], ["O", 0.5955, 0.3196, 0.2794], ["O", 0.4174, 0.6808, 0.4021], ["O", 0.0985, 0.2385, 0.4912], ["O", 0.5819, 0.906, 0.6263], ["O", 0.8582, 0.6677, 0.7828], ["O", 0.8797, 0.2214, 0.8948], ["Zn", 0.585, 0.4118, 0.5635], ["O", 0.3602, 0.4737, 0.8414], ["Zn", 0.6383, 0.2867, 0.8393], ["Zn", 0.8286, 0.9189, 0.4], ["O", 0.084, 0.3265, 0.2208], ["Zn", 0.9613, 0.9424, 0.5928], ["O", 0.4106, 0.1369, 0.3546], ["Zn", 0.3394, 0.0592, 0.8127], ["Zn", 0.1387, 0.0208, 0.432], ["Zn", 0.3934, 0.1643, 0.28], ["Zn", 0.5771, 0.4813, 0.2656], ["O", 0.9574, 0.4118, 0.656], ["Zn", 0.9708, 0.2303, 0.6624], ["Zn", 0.9158, 0.4483, 0.3726], ["Zn", 0.4549, 0.1055, 0.4907], ["Zn", 0.7686, 0.8789, 0.7719], ["Ti", 0.7653, 0.3251, 0.653], ["O", 0.8612, 0.1118, 0.4093], ["H", 0.1699, 0.7, 0.2006], ["H", 0.298, 0.9355, 0.2248], ["H", 0.4167, 0.4206, 0.1893], ["H", 0.7092, 0.1281, 0.187], ["H", 0.9674, 0.9316, 0.8993], ["H", 0.7479, 0.4618, 0.9215], ["H", 0.7818, 0.1628, 0.9035], ["H", 0.4462, 0.8382, 0.9061]]}, "definitions": "The barrier for holes is the channel's valence edge less the insulator's, and that for electrons is the insulator's conduction edge less the channel's. By our own rule, the glass's valence edge passes over one filled level for every 20 anions, which in oxides usually puts it 0.2 to 0.7 eV under the highest, and with nitrogen can put it further. Its conduction edge passes over up to as many empty levels that are spread over fewer than ten atoms.", "run_times": ["r²SCAN and HSE06 on the channel in our DFT code, 2 runs (3 to 12 atoms): 8 to 30 s each on 16 vCPUs (AMD EPYC, Intel Xeon).", "melt, quench and vibrations of the glass with PET-MAD, 6 runs (134 atoms): 3,195 to 3,720 s each on 4 vCPUs (AMD EPYC).", "r²SCAN relaxation of the glass in our DFT code, 6 runs (134 atoms): 201 to 1,244 s each on 16 vCPUs (AMD EPYC).", "levels of the glass in our DFT code, once with HSE06 and twice with dielectric-dependent PBE0, 6 runs (134 atoms): 561 to 861 s each on 16 vCPUs (AMD EPYC).", "melt and quench of the film with PET-MAD, 16 runs (159 atoms): 2,853 to 3,255 s each on 4 vCPUs (AMD EPYC).", "relaxation of the sheet on the film with PET-MAD and D3, 16 runs (195 atoms): 641 to 997 s each on 4 vCPUs (AMD EPYC).", "r²SCAN+rVV10 relaxation of the stack in our DFT code, 16 runs (195 atoms): 71 to 270 s each on 16 vCPUs (AMD EPYC, Intel Xeon)."]}